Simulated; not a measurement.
{"title": "CH₃* + H* → CH₄(g), at two bonded surface atoms (Ga–CH₃ and As–H) on GaAs(110), strained by −3.0% in its plane", "sort": "recombinative desorption", "process": "epitaxy on GaAs from the vapour, or its doping, pretreatment or contamination", "equation": "CH₃* + H* → CH₄(g)", "surface": "GaAs(110), strained by −3.0% in its plane: unreconstructed, and the face of cleavage rather than the usual one of growth. It is clean but for the reacting site. The site is two bonded surface atoms (Ga and As), of which the first bears CH₃ and the second H. In the equation, * marks a group on the surface.", "series": [{"series": "recombinative desorption, as the strain changes (reaction: CH₃* + H* → CH₄(g); crystal: GaAs; face: (110); cover of the other sites: none; at two bonded surface atoms (Ga–CH₃ and As–H))", "what_changes": "the strain", "here": "strained by −3.0% in its plane"}, {"series": "recombinative desorption, as the reaction changes (crystal: GaAs; face: (110); cover of the other sites: none; site: two bonded surface atoms; strain: strained by −3.0% in its plane)", "what_changes": "the reaction", "here": "CH₃* + H* → CH₄(g), at two bonded surface atoms (Ga–CH₃ and As–H)"}], "method": {"slab": "The slab has 5 atomic layers, and was built, before its strain, at the bulk's r²SCAN+rVV10 lattice constants. Its lowest layer is held, as is the underside's ending of H. The top's reconstruction and cover were chosen, and weren't tested against others. For this record DFT relaxed all but the 24 held atoms of the slab's 77 (Ga₃₀As₃₀CH₁₆), in a periodic cell of 11.62 by 10.96 Å at 90° (1.27 nm²) that is 25 Å high.", "dft": "Plane-wave PAW DFT in our DFT code, with a cutoff of 510 eV (around which the plane waves fade out), a 2×2 mesh of k-points shifted from Γ by 0.5 and 0.5 of a step, Gaussian smearing of 0.02 eV and a dipole correction. Each gas is one molecule in a box, at the same cutoff. Structures were converged on r²SCAN+rVV10's own forces, to 0.03 eV/Å unless a doubt says otherwise, by our optimiser, in which a learned potential only chooses the next point. Each energy is then a single point with a search for lower electronic states, magnetic ones included. The values in HSE06-D3(BJ), rev-vdW-DF2, RPBE and ωB97M-V are such single points on r²SCAN+rVV10's structures, and not those methods' own minima or saddles. RPBE has no dispersion term, so can put a state that dispersion binds, as it does a large adsorbed molecule, far too high.", "search": "Paths were searched with the potential PET-MAD (PET-MAD-S 1.6, learned from r²SCAN without spin), with D3(BJ) added. From 1 choice of reacting atoms it relaxed 95 poses with the bonds half made, tried to climb from 1 of them to saddles, and drove the bonds from 10 other starts, and found 9 paths, repeats included. One of the lowest paths was then tried in DFT. Each saddle has a negative curvature in DFT, and was followed down on both sides. A lower path, or another reaction altogether, may exist.", "zero_point_terms": "They are harmonic, from the vibrations of 11 atoms at and around the reacting bonds, with all the others held. Each is for r²SCAN+rVV10's own states, and needn't suit a method whose value is between others.", "warnings": "The optimiser's points go through the program's interface for dynamics, which can warn of a trajectory's energy whenever the search jumps to an unrelated structure. A real change of electronic state at a given structure shows against its single point, and is then listed as a doubt."}, "known_errors": ["This sort of step missed our check against measurements. Against 6 measured barriers to the desorption of H₂ from Si, Ge and diamond, and of HCl and HBr from Ge, with zero-point terms added and the lowest of our mechanisms for each, r²SCAN+rVV10 was off by 0.33 eV on average (15% of their mean size), and too high in 4. On the same structures the error was 0.34 eV (15%) in HSE06-D3(BJ), 0.43 eV (19%) in rev-vdW-DF2, 0.49 eV (21%) in RPBE. Of 8 differences over 0.3 eV between those cases, r²SCAN+rVV10 had the right sign in 8, and was off by 0.63 eV (39%) on average. Most of the references rest on desorption peaks with an assumed prefactor, and are uncertain by about 15%. The largest misses, on diamond, are each for one mechanism. ", "In 94 random steps of this kind, a second search with two to four times the tries found a path more than 0.1 eV lower, or one with no barrier, in 6, where barriers averaged 1.0 eV. Six slower ones hadn't ended, and neither search can find a mechanism that wasn't among its routes.", "On our structures, mostly of non-metals, VASP's single points repeated 133 of r²SCAN+rVV10's barriers to 0.008 eV on average (1% of their mean size), and 159 reaction energies to 0.012 eV (1%). A finer k-mesh moved such values by under 0.01 eV on average (under 1%), and by 0.17 eV at most.", "Energies are electronic ones, extrapolated to no smearing, with no zero-point, thermal or entropy terms and no spin–orbit coupling. They hold for this slab and coverage, and the slab's size wasn't varied for this case."], "doubts": ["Some of these results are doubtful; see the notes after them."], "reacting_bonds": {"site_and_mechanism": "the two groups join and leave", "bonds_to_form": ["C74–H73"], "bonds_to_break": ["Ga8–C74", "As4–H73"]}, "outcome": "One saddle was found on the path.", "values": [{"quantity": "barrier", "definition": "The energy of the saddle less that of the surface before the step. The path itself starts 0.57 eV above the latter, and no barrier between those two was calculated.", "eV": {"r²SCAN+rVV10": 1.49, "HSE06-D3(BJ)": 1.56, "rev-vdW-DF2": 1.4, "RPBE": 1.43, "ωB97M-V": 1.75}, "agreement": "The slab's 4 methods with dispersion span 0.35 eV, or 23% of r²SCAN+rVV10's value.", "zero_point_term_to_add_eV": {"r²SCAN+rVV10": -0.07}}, {"quantity": "reverse barrier", "definition": "The energy of the saddle less that of the path's end.", "eV": {"r²SCAN+rVV10": 1.89, "HSE06-D3(BJ)": 1.94, "rev-vdW-DF2": 1.9, "RPBE": 2.08, "ωB97M-V": 2.13}, "agreement": "The slab's 4 methods with dispersion span 0.24 eV, or 13% of r²SCAN+rVV10's value.", "zero_point_term_to_add_eV": {"r²SCAN+rVV10": -0.13}}, {"quantity": "reaction energy", "definition": "The energy of the products apart less that of the surface before the step. It's negative where the step releases energy. The surface after is the lowest of 2 relaxed forms.", "eV": {"r²SCAN+rVV10": -0.23, "HSE06-D3(BJ)": -0.16, "rev-vdW-DF2": -0.37, "RPBE": -0.79, "ωB97M-V": -0.17}, "agreement": "The slab's 4 methods with dispersion agree on the sign, and span 0.21 eV, or 91% of r²SCAN+rVV10's value. RPBE, without dispersion, has the same sign as r²SCAN+rVV10.", "zero_point_term_to_add_eV": {"r²SCAN+rVV10": 0.03}}, {"quantity": "reaction energy before anything leaves", "definition": "The energy of the path's end less that of the surface before the step.", "eV": {"r²SCAN+rVV10": -0.4, "HSE06-D3(BJ)": -0.38, "rev-vdW-DF2": -0.5, "RPBE": -0.65, "ωB97M-V": -0.38}, "agreement": "The slab's 4 methods with dispersion agree on the sign, and span 0.12 eV, or 30% of r²SCAN+rVV10's value. RPBE, without dispersion, has the same sign as r²SCAN+rVV10.", "zero_point_term_to_add_eV": {"r²SCAN+rVV10": 0.06}}, {"quantity": "desorption energy of what leaves", "definition": "The energy of the products apart less that of the path's end. It includes the surface's relaxation afterwards, and no barrier to it was searched for.", "eV": {"r²SCAN+rVV10": 0.17, "HSE06-D3(BJ)": 0.22, "rev-vdW-DF2": 0.13, "RPBE": -0.14, "ωB97M-V": 0.21}, "agreement": "The slab's 4 methods with dispersion agree on the sign, and span 0.09 eV, or 53% of r²SCAN+rVV10's value. RPBE, without dispersion, has the opposite sign to r²SCAN+rVV10.", "zero_point_term_to_add_eV": {"r²SCAN+rVV10": -0.03}}], "rate_constants": {"about": "log₁₀ of rates in s⁻¹ over one saddle at one site, by harmonic transition-state theory. Each takes its method's energies, and r²SCAN+rVV10's quantum vibrations of the atoms that the zero-point terms cover, with those under 50 cm⁻¹ raised to that. The spread is that of the methods with dispersion. It isn't the whole error, since tunnelling, other paths, anharmonic motion and the other atoms' entropy are left out. None is given where a barrier is too low for the theory, or from a molecule that the method binds by under 3kT. They haven't been checked against measurements, and aren't rates of growth or etching.", "tables": [{"of": "From the surface before the step over the saddle.", "rates": [{"celsius": 400, "log10_per_second": {"r²SCAN+rVV10": 2.1, "HSE06-D3(BJ)": 1.6, "rev-vdW-DF2": 2.8, "RPBE": 2.6, "ωB97M-V": 0.1}, "spread_in_decades": 2.7}, {"celsius": 550, "log10_per_second": {"r²SCAN+rVV10": 4.1, "HSE06-D3(BJ)": 3.6, "rev-vdW-DF2": 4.6, "RPBE": 4.4, "ωB97M-V": 2.5}, "spread_in_decades": 2.1}, {"celsius": 700, "log10_per_second": {"r²SCAN+rVV10": 5.5, "HSE06-D3(BJ)": 5.1, "rev-vdW-DF2": 5.9, "RPBE": 5.8, "ωB97M-V": 4.1}, "spread_in_decades": 1.8}]}, {"of": "Backwards from the path's end over the saddle. The molecule can desorb instead, so this doesn't rank gases by how readily they react.", "rates": [{"celsius": 400, "log10_per_second": {"r²SCAN+rVV10": null, "HSE06-D3(BJ)": -2.4, "rev-vdW-DF2": null, "RPBE": null, "ωB97M-V": null}}]}]}, "states": {"about": "All of these are r²SCAN+rVV10's, unless a key names another method. An atom's number is its place in the cell, and a bonded neighbour is any atom within about 1.3 times the sum of the covalent radii, which at a saddle can be a mere contact. Energies count from the surface before the step, with any arriving gas far away. An imaginary wavenumber is from DFT's curvature along a direction that the optimiser's model gave, so its size is a lower limit. Stiff vibrations are the harmonic ones above 1300 cm⁻¹, of the atoms around the reacting bonds alone. A slab's gap and edges are those of the whole thin slab at its k-points, surface states and underside included, so they aren't the material's own. Those points omit Γ, so they can overstate even the slab's gap, and serve only to compare states. Where a molecule has no bound empty level, its LUMO is a state of its box. The dipole is the whole cell's, and is positive where its positive end is on top.", "in_order": [{"state": "the surface before the step", "is": "a minimum", "energy_eV": 0.0, "lengths_Å": {"C74–H73": 4.09, "Ga8–C74": 1.96, "As4–H73": 1.51}, "stiff_vibrations_per_cm": [1442, 1447, 2182, 3025, 3112, 3128], "bonded_neighbours_Å": {"As4": "H73 1.51, Ga7 2.39, Ga16 2.45, Ga8 2.51", "Ga8": "C74 1.96, As5 2.42, As20 2.47, As4 2.51", "H73": "As4 1.51", "C74": "H75 1.09, H77 1.09, H76 1.09, Ga8 1.96"}, "bader_charges_e": {"As4": -0.31, "Ga8": 0.95, "H73": -0.21, "C74": -0.39}, "gap_eV": {"r²SCAN+rVV10": 1.72, "HSE06-D3(BJ)": 2.12}, "band_edges_from_the_vacuum_eV": {"r²SCAN+rVV10": {"highest_filled": -5.24, "lowest_empty": -3.52}, "HSE06-D3(BJ)": {"highest_filled": -5.43, "lowest_empty": -3.31}}, "dipole_e_Å": -0.01}, {"state": "the path's start", "is": "a minimum", "energy_eV": 0.57, "lengths_Å": {"C74–H73": 3.12, "Ga8–C74": 1.96, "As4–H73": 1.55}, "other_bonds_since_the_reactants": "Ga8–H73 formed"}, {"state": "the saddle", "is": "a saddle", "energy_eV": 1.49, "lengths_Å": {"C74–H73": 1.59, "Ga8–C74": 2.12, "As4–H73": 1.81}, "angles_deg": {"Ga8–C74–H73": 52, "As4–H73–C74": 165}, "imaginary_wavenumber_per_cm": 1099, "stiff_vibrations_per_cm": [1421, 1432, 1516, 2988, 3078, 3135], "bonded_neighbours_Å": {"As4": "H73 1.81, Ga7 2.39, Ga16 2.46, Ga8 2.71", "Ga8": "H73 1.71, C74 2.12, As5 2.38, As20 2.39, As4 2.71", "H73": "Ga8 1.71, As4 1.81", "C74": "H76 1.09, H75 1.09, H77 1.10, Ga8 2.12"}, "bader_charges_e": {"As4": -0.56, "Ga8": 0.87, "H73": 0.0, "C74": -0.4}, "gap_eV": {"r²SCAN+rVV10": 1.72, "HSE06-D3(BJ)": 2.11}, "dipole_e_Å": 0.01}, {"state": "the path's end", "is": "a minimum", "energy_eV": -0.4, "lengths_Å": {"C74–H73": 1.09, "Ga8–C74": 3.31, "As4–H73": 3.41}, "bonded_neighbours_Å": {"As4": "Ga7 2.39, Ga8 2.39, Ga16 2.47", "Ga8": "As4 2.39, As5 2.39, As20 2.40", "H73": "C74 1.09", "C74": "H73 1.09, H76 1.09, H75 1.09, H77 1.09"}, "bader_charges_e": {"As4": -0.63, "Ga8": 0.7, "H73": 0.0, "C74": -0.01}, "gap_eV": {"r²SCAN+rVV10": 1.68, "HSE06-D3(BJ)": 2.06}, "dipole_e_Å": -0.02}, {"state": "the surface after the step", "is": "a minimum", "bonded_neighbours_Å": {"As4": "Ga7 2.39, Ga8 2.39, Ga16 2.47", "Ga8": "As5 2.39, As4 2.39, As20 2.40"}, "bader_charges_e": {"As4": -0.63, "Ga8": 0.68}, "gap_eV": {"r²SCAN+rVV10": 1.67, "HSE06-D3(BJ)": 2.05}, "band_edges_from_the_vacuum_eV": {"r²SCAN+rVV10": {"highest_filled": -5.37, "lowest_empty": -3.71}, "HSE06-D3(BJ)": {"highest_filled": -5.54, "lowest_empty": -3.5}}, "dipole_e_Å": -0.09}, {"state": "the leaving gas", "is": "a molecule of CH₄", "lengths_Å": {"C74–H73": 1.09}, "bonded_neighbours_Å": {"H73": "C74 1.09", "C74": "H76 1.09, H75 1.09, H73 1.09, H77 1.09"}, "bader_charges_e": {"H73": -0.01, "C74": 0.02}, "homo_lumo_gap_eV": {"r²SCAN+rVV10": 9.74, "HSE06-D3(BJ)": 10.18}}]}, "structures": {"about": "Positions in Å of the reacting groups and the atoms that hold them, with the vacuum along +z. The slab is periodic in its plane, so two bonded atoms may be printed a cell apart. The minima and saddles are r²SCAN+rVV10's.", "the path's start": "As4 1.91 3.83 15.58; As5 5.79 3.76 15.69; Ga7 -0.11 4.97 14.99; Ga8 4.27 5.60 15.57; Ga16 1.90 2.65 13.41; As20 3.92 6.75 13.43; H73 2.62 4.95 14.78; C74 3.76 6.44 17.27; H75 2.79 6.92 17.20; H76 3.72 5.65 18.03; H77 4.50 7.18 17.55", "the saddle": "As4 1.89 3.72 15.71; As5 5.81 3.72 15.69; Ga7 -0.04 4.95 15.02; Ga8 4.06 5.27 15.25; Ga16 1.97 2.74 13.45; As20 3.85 6.73 13.37; H73 2.71 5.22 16.30; C74 3.63 6.27 17.08; H75 2.69 6.79 17.26; H76 3.89 5.62 17.92; H77 4.40 7.05 16.96", "the path's end": "As4 1.93 3.78 15.69; As5 5.81 3.79 15.70; Ga7 0.00 5.00 15.00; Ga8 3.87 5.00 15.03; Ga16 1.93 2.70 13.48; As20 3.87 6.75 13.38; H73 2.66 6.41 17.74; C74 3.71 6.53 17.96; H75 3.83 7.31 18.72; H76 4.14 5.60 18.33; H77 4.24 6.86 17.07"}, "notes_on_the_results": {"doubts": ["The path's start lies 0.57 eV above the surface before the step. No path up to it was converged, so a higher saddle may lie there."]}, "run_times": ["relaxations with the learned potential PET-MAD and D3(BJ) (77 atoms): 37 s on 8 vCPUs (AMD EPYC).", "search for the step's paths with the learned potential PET-MAD and D3(BJ) (77 atoms): 1,313 s on 16 vCPUs (AMD EPYC).", "r²SCAN+rVV10 relaxation in our DFT code, with the learned potential PET-MAD choosing the steps, 3 runs (72 to 77 atoms): 54 to 117 s each on 16 vCPUs (AMD EPYC).", "r²SCAN+rVV10 single point in our DFT code, with a search for lower electronic states, 7 runs (72 to 77 atoms): 121 to 504 s each on 16 vCPUs (AMD EPYC, AMD EPYC 9755, Intel Xeon, Intel Xeon 6975P-C).", "r²SCAN+rVV10 search for saddles and their ends in our DFT code, with the learned potential PET-MAD choosing the steps (77 atoms): 929 s on 16 vCPUs (Intel Xeon).", "r²SCAN+rVV10 relaxation of a molecule in our DFT code, with the learned potential PET-MAD choosing the steps (5 atoms): 21 s on 8 vCPUs (AMD EPYC).", "r²SCAN+rVV10 single point of a molecule in our DFT code, with a search for lower electronic states (5 atoms): 20 s on 8 vCPUs (AMD EPYC).", "rev-vdW-DF2 single point of a molecule in our DFT code, with a search for lower electronic states (5 atoms): 11 s on 8 vCPUs (AMD EPYC).", "RPBE single point of a molecule in our DFT code, with a search for lower electronic states (5 atoms): 6 s on 8 vCPUs (AMD EPYC).", "HSE06-D3(BJ) single point of a molecule in our DFT code, with a search for lower electronic states (5 atoms): 11 s on 8 vCPUs (AMD EPYC).", "ωB97M-V single point of a molecule in our DFT code, with a search for lower electronic states (5 atoms): 28 s on 8 vCPUs (AMD EPYC).", "rev-vdW-DF2 single point in our DFT code, with a search for lower electronic states (77 atoms): 93 s on 16 vCPUs (AMD EPYC).", "RPBE single point in our DFT code, with a search for lower electronic states (77 atoms): 65 s on 16 vCPUs (AMD EPYC).", "HSE06-D3(BJ) single point in our DFT code, with a search for lower electronic states (77 atoms): 24 s on one H100.", "ωB97M-V single point in our DFT code, with a search for lower electronic states (77 atoms): 59 s on one H100.", "rev-vdW-DF2 single points on 3 structures in our DFT code, with a search for lower electronic states (77 atoms): 265 s on 16 vCPUs (AMD EPYC).", "RPBE single points on 3 structures in our DFT code, with a search for lower electronic states (77 atoms): 228 s on 16 vCPUs (AMD EPYC).", "HSE06-D3(BJ) single points on 3 structures in our DFT code, with a search for lower electronic states (77 atoms): 65 s on one H100.", "ωB97M-V single points on 3 structures in our DFT code, with a search for lower electronic states (77 atoms): 149 s on one H100.", "r²SCAN+rVV10 force constants by finite differences in our DFT code, 4 runs (72 to 77 atoms): 446 to 1,331 s each on 16 vCPUs (AMD EPYC, Intel Xeon).", "r²SCAN+rVV10 force constants by finite differences in our DFT code (5 atoms): 52 s on 8 vCPUs (AMD EPYC)."]}